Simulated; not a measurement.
{"formula": "SrCuTeO5", "space_group": "C2/c", "property": "relaxed structure and formation energy", "method": {"name": "r²SCAN", "program": "dft", "known_error": "On oxides and halides in our tests, it missed measured formation enthalpies by 0.07 eV per atom and volumes by 1% on average. Its competing phases and elements may have used any of our builds. Put on one zero, their energies agreed within 0.13 meV per atom in nine of ten, but about one magnetic run in fifty ended in another state."}, "notes": ["A learned potential took the relaxation's first steps, and DFT finished it. No distortion of lower symmetry was looked for, except any that an order of spins or orbitals brings, so the crystal may be unstable against one.", "The values with spin–orbit coupling rest on a further run, with no atom moved and the spins started along c. All the others leave it out.", "The hull is built from a list of measured and predicted phases of these elements, in the same method. Most of those were relaxed by a learned potential and then loosely by DFT, which in a few left the potential's cell as it was.", "In our tests the cohesive energies of 22 transition metals missed by 0.4 eV per atom on average, and a compound carries its elements' errors in proportion.", "A label such as O1 counts that element's sites, in the structure's order.", "The formation energy is relative to fcc Sr (ferromagnetic in r²SCAN, unlike the real metal; the moments lower that metal by about 8 meV per Sr atom), fcc Cu, trigonal Te and O₂ molecules.", "Our list of phases has no other structure of this formula, so none was compared.", "Its gap is called direct or indirect in the zone of the magnetic cell, which is twice as large as the crystal's primitive cell and folds its bands.", "r²SCAN can choose the wrong magnetic order, or give one to a crystal that really has none."], "caution": "Some of these results are doubtful; see the notes after them.", "structure": {"cell": {"a": 6.322, "b": 9.508, "c": 7.354, "beta": 108.95}, "sites": [["Sr", "4e", 0, 0.3339, 0.25], ["Cu", "4e", 0, 0.6801, 0.25], ["Te", "4a", 0, 0, 0], ["O", "4e", 0, 0.0691, 0.25], ["O", "8f", 0.0773, 0.1905, 0.5818], ["O", "8f", 0.1882, 0.4559, 0.9381]], "relaxed_in": "r²SCAN", "before_relaxation": {"source": "a calculated one from the Alexandria database", "space_group": "C2/c", "cell": {"a": 6.498, "b": 9.631, "c": 7.471, "beta": 110.11}, "sites": [["Sr", "4e", 0, 0.3328, 0.25], ["Cu", "4e", 0, 0.6813, 0.25], ["Te", "4a", 0, 0, 0], ["O", "4e", 0, 0.0701, 0.25], ["O", "8f", 0.0799, 0.1911, 0.5832], ["O", "8f", 0.1896, 0.4566, 0.9327]]}}, "values": {"formation_energy_eV_per_atom": -1.609, "energy_above_hull_meV_per_atom": 55, "cohesive_energy_eV_per_atom": 4.38, "band_gap_eV": 0.9, "gap_is_direct": false, "least_direct_gap_eV": 0.96, "density_g_per_cm3": 5.7, "volume_Å3_per_atom": 13.06, "magnetic_order": "antiferromagnetic", "kind_of_order_is_decided_in_this_method": true, "net_moment_μB_per_formula_unit": 0.0, "formation_energy_with_spin_orbit_eV_per_atom": -1.6, "band_gap_with_spin_orbit_eV": 0.89, "dimensions_of_bonding": 3, "is_polar": false, "nearest_neighbours_Å": {"Cu–O": 1.92, "Te–O": 1.92, "Sr–O": 2.5}, "neighbours": {"Sr": "9 O (7 at 2.50 to 2.70 and 2 at 3.13 Å)", "Cu": "4 O (2 at 1.92 and 2 at 1.98 Å) [CuO₄, with angles of 99, 100, 101 and 130°]", "Te": "6 O (4 at 1.92 and 2 at 1.95 Å) [TeO₆ octahedron, angles 84 to 96°]", "O1": "2 Te at 1.95 Å (141° apart) and 1 Sr at 2.52 Å", "O2": "1 Cu at 1.92 Å, 1 Te at 1.92 Å (Cu–O–Te 136°) and 2 Sr at 2.56 and 2.70 Å", "O3": "1 Te at 1.92 Å, 1 Cu at 1.98 Å (Te–O–Cu 130°) and 2 Sr at 2.50 and 3.13 Å"}, "shortest_distances_of_other_pairs_Å": {"Sr–Cu": 3.29, "Sr–Te": 3.48}, "lowest_mixture_of_other_formulas": [{"formula": "SrTeO4", "space_group": "Pbcn", "share_of_atoms": 0.75, "formation_energy_eV_per_atom": -1.962, "structure_is_from": "the Materials Project"}, {"formula": "CuO", "space_group": "C2/c", "share_of_atoms": 0.25, "formation_energy_eV_per_atom": -0.771, "structure_is_from": "the Materials Project"}], "energy_above_that_mixture_meV_per_atom": 55}, "notes_on_the_results": {"notes": ["Through its 9 O, Sr shares edges with 4 Sr, 3 Cu and 4 Te, and corners with 2 Cu and 2 Te. Through its 4 O, Cu shares edges with 3 Sr, and corners with 2 Sr and 4 Te. Through its 6 O, Te shares edges with 4 Sr, and corners with 2 Sr, 4 Cu and 2 Te (Te–O–Te 141°).", "Without a U, the gap in r²SCAN of a compound with moments on an open d shell can be several times too narrow."]}, "run_times": {"relaxation_and_ground_state": ["The learned potential PET-MAD, first guess at the structure, which DFT may not use (16 atoms): 12 s on 4 vCPUs (AMD EPYC).", "r²SCAN single point, 2 runs (16 atoms): 10 s (100 k-points, light settings) and 13 s (45 k-points, spin-polarised) on 4 vCPUs (AMD EPYC).", "r²SCAN single point, 17 runs (spin-polarised): from 8 s (16 atoms, 100 k-points, light settings) to 22 s (32 atoms, 96 k-points) on 16 vCPUs (AMD EPYC), summing to 4.0 min.", "r²SCAN relaxation (16 atoms, 100 k-points, spin-polarised, 6 steps): 20 s on 16 vCPUs (AMD EPYC).", "r²SCAN single point with band energies, 4 runs (32 atoms, spin-polarised): from 18 s (32 k-points, bands at 15 k-points) to 71 s (96 k-points, bands at 126 k-points) on 16 vCPUs (AMD EPYC), summing to 2.6 min.", "r²SCAN+SOC single point with band energies (32 atoms, 32 k-points, bands at 15 k-points): 70 s on 16 vCPUs (AMD EPYC).", "Together these used 2.2 vCPU-hours."]}}